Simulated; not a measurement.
{"formula": "KNi2Se2", "space_group": "I4/mmm", "property": "electric field gradients and quadrupole couplings", "method": {"name": "r²SCAN", "program": "our DFT code", "known_error": "In our tests on 74 crystals, none a known magnet or with a U, 83 quadrupole couplings lay typically 10% from the measured ones, but small ones can be far off, and in four salts with nearly degenerate d orbitals Fe's Mössbauer splittings were mostly 1.6 to 3 times too large."}, "notes": ["The gradients are for atoms at rest. Vzz is the tensor's principal value of largest size. A coupling is the size of eQVzz/h, for the isotope's tabulated quadrupole moment Q (Stone, IAEA, INDC(NDS)-0833, 2021).", "The gradient at Ni is less sure than the known error says. In our repeats of gradients over 0.3 × 10²¹ V/m² that passed our other checks, our DFT code's and VASP's sizes differed by over a quarter at 17 of 48 sites of Ni and 12 of 44 of Ir, against 4% of all others.", "The gradients are those of the magnetic state, whose order, uneven filling of the orbitals or slight distortion can give a site a gradient or an asymmetry that the structure's symmetry forbids. Where it makes a site's atoms differ, the largest is given. An NQR line leaves out the hyperfine field of that order, which would split it.", "The remaining notes are on the crystal's structure and ground state.", "r²SCAN can give a metal moments that are too large, or that the real one lacks, and can choose the wrong order."], "caution": "Some of these results are doubtful; see the notes after them.", "structure": {"cell": {"a": 3.818, "c": 13.838}, "sites": [["K", "2a", 0, 0, 0], ["Ni", "4d", 0, 0.5, 0.25], ["Se", "4e", 0, 0, 0.3542]], "relaxed_in": "r²SCAN", "starting_structure": "a measured one from the Crystallography Open Database"}, "values": {"sites": {"K": {"Vzz_1e21_V_per_m2": -0.91, "asymmetry": 0.0, "Vzz_axis": "along c", "isotope": "39K", "quadrupole_coupling_size_MHz": 1.33, "highest_NQR_line_MHz": 0.667}, "Ni": {"Vzz_1e21_V_per_m2": -2.85, "asymmetry": 0.0, "isotope": "61Ni", "quadrupole_coupling_size_MHz": 11.1, "highest_NQR_line_MHz": 5.57}, "Se": {"Vzz_1e21_V_per_m2": -7.42, "asymmetry": 0.0}}}, "ground_state": {"method": "r²SCAN", "program": "our DFT code", "energy_above_hull_meV_per_atom": 39, "magnetic_order": "ferromagnetic"}, "notes_on_the_results": {"notes": ["At Ni and Se, a coarser mesh of k-points may change the gradient by up to a quarter, or by 0.04 × 10²¹ V/m² where it is small."]}, "run_times": {"this_property": ["Our DFT code, r²SCAN single point with electric field gradients (5 atoms, 3,888 k-points, spin-polarised): 45 s on 16 vCPUs (AMD EPYC).", "Our DFT code, r²SCAN single point with electric field gradients (5 atoms, 1,944 k-points, spin-polarised): 73 s on 4 vCPUs (AMD EPYC).", "Together these used 17 vCPU-minutes."]}}